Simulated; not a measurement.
{"formula": "Sc13Hf3", "space_group": "Amm2", "property": "Bader charges", "method": {"name": "r²SCAN, with Bader's analysis of the density", "program": "our DFT code", "known_error": "In our tests on over 100 crystals, our DFT code's and VASP's mean charges of an element differed by 0.01 e in the median, and by about 0.3 e at most, in perchlorates, where our DFT code's match a calculation with all the electrons."}, "notes": ["Sites are numbered by element in the order of the structure's list, and are given only where an element's atoms differ by 0.05 e or more.", "A Bader charge is not an oxidation state: in a salt it's usually smaller, and in an alloy it also counts how the atoms share the space.", "Our own script averages the atoms' charges, and gives any maximum of the density on a bond between two like atoms of a non-metal or metalloid to those atoms.", "Electrons between the atoms, as in an electride, count as an atom's unless the density has a maximum there.", "The values leave out spin–orbit coupling.", "The remaining notes are on the crystal's structure and ground state.", "r²SCAN can give a metal moments that are too large, or that the real one lacks, and can choose the wrong order."], "values": {"mean_charges_e": {"Sc": 0.64, "Hf": -2.59}, "charges_of_unlike_sites_e": {"Sc1": 0.6, "Sc2": 0.9, "Sc3": 0.54, "Sc4": -0.05, "Sc5": 0.78, "Sc6": 0.9, "Sc7": 0.75, "Hf1": -3.08, "Hf2": -2.34}, "mean_basin_volumes_Å3": {"Sc": 19.2, "Hf": 44.6}, "electrons_outside_the_atoms_per_formula_unit": 0.51}, "structure": {"cell": {"a": 6.553, "b": 10.46, "c": 11.329}, "sites": [["Sc", "2a", 0, 0, -0.0008], ["Sc", "2a", 0, 0, 0.4956], ["Sc", "2b", 0.5, 0, 0], ["Sc", "4c", 0.2518, 0, 0.7461], ["Sc", "4d", 0, 0.2408, 0.1666], ["Sc", "4e", 0.5, 0.2443, 0.1635], ["Sc", "8f", 0.253, 0.2417, 0.4138], ["Hf", "2b", 0.5, 0, 0.4953], ["Hf", "4c", 0.2531, 0, 0.2487]], "relaxed_in": "r²SCAN", "starting_structure": "a calculated one from the Alexandria database"}, "ground_state": {"method": "r²SCAN", "program": "our DFT code", "energy_above_hull_meV_per_atom": 15, "magnetic_order": "ferromagnetic"}, "notes_on_the_results": {"notes": ["The density has maxima away from the nuclei, whose 0.51 electrons per formula unit belong to no atom."]}, "run_times": {"this_property": ["Our DFT code, r²SCAN single point with Bader charges (16 atoms, 256 k-points, spin-polarised): 2.6 min on 16 vCPUs (AMD EPYC)."]}}